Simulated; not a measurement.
{"formula": "Ba2YV3O11", "space_group": "P2_1/c", "property": "orbital make-up of the electronic states", "method": {"name": "r²SCAN, with Löwdin's projections of the states", "program": "our DFT code", "known_error": "In our tests on 61 crystals, our DFT code and VASP agreed within 0.05 eV on a centre and 1 point on a share nine times in ten, but another choice of orbitals often changes a share by 10 to 60% of itself, and typically moves a centre by 0.1 eV, or by 0.3 for an early metal's d and 0.7 for a metal's p."}, "notes": ["Our DFT code projects the states on free atoms' orbitals, made orthogonal by Löwdin's method, and our own script averages over energy, so counts and shares are approximate.", "A shell's centre is the mean energy of the middle 80% of its filled states, over all its element's atoms, and its marks are the means around their 10% and 90% points. Its count includes its share of the bonds, so a formally empty shell has one too.", "What a shell has below the lowest energy that is counted, as in the 2s bands of N, O and F, is left out, so its count can be short.", "Energies are from the valence-band top, and states are counted down to −12 eV, or −17 for Ba 5p. A shell may have gaps between its marks, so its centre is a mean and needn't be a level. Weight in a distant band can pull a mark far out, and the centre too.", "The shares of the highest filled and the lowest empty state are means over any states that are degenerate with them. Those within 0.3 eV can differ, since a flatter band nearby can outweigh that state.", "The rest of the states lies in shells that aren't named, such as most elements' outer s, or in no orbital, as between the atoms. Most metals' empty p shells aren't projected on, so their neighbours' counts and shares take in part of that weight.", "The empty d shell of Ba is projected on for the shares, and not for the counts.", "The d shells of Ba and Y are wide enough to take in part of the neighbours' states, so their weight in the filled states can be too high.", "These states are calculated without spin–orbit coupling, which would split Ba 5p.", "The remaining notes are on the crystal's structure and ground state.", "In our tests on thirteen oxides of pentavalent V, the gap in r²SCAN was from 13% narrower than the measured one to 30% wider, and more often wider."], "values": {"filled_shells": {"Ba 5p": {"electrons_per_atom": 5.9, "centre_eV": -9.81, "lower_mark_eV": -10.0, "upper_mark_eV": -9.0}, "Y 4d": {"electrons_per_atom": 1.1, "centre_eV": -2.49, "lower_mark_eV": -3.4, "upper_mark_eV": -0.9}, "V 3d": {"electrons_per_atom": 3.0, "centre_eV": -2.81, "lower_mark_eV": -3.7, "upper_mark_eV": -1.8}, "O 2p": {"electrons_per_atom": 4.9, "centre_eV": -1.78, "lower_mark_eV": -3.4, "upper_mark_eV": -0.3}}, "shares_within_0.3_eV_of_the_valence_band_top_percent": {"O 2p": 96, "Ba 5d": 1, "V 3d": 1, "the rest": 2}, "shares_within_0.3_eV_of_the_conduction_band_bottom_percent": {"V 3d": 70, "O 2p": 23, "Y 4d": 2, "Ba 5d": 2, "the rest": 3}, "shares_of_the_highest_filled_state_percent": {"O 2p": 97, "V 3d": 1, "the rest": 2}, "shares_of_the_lowest_empty_state_percent": {"V 3d": 71, "O 2p": 21, "Y 4d": 2, "Ba 5d": 2, "the rest": 3}}, "structure": {"cell": {"a": 12.334, "b": 7.672, "c": 11.171, "beta": 104.03}, "sites": [["Ba", "4e", 0.0535, 0.2445, 0.3916], ["Ba", "4e", 0.2735, 0.7252, 0.9462], ["Y", "4e", 0.4888, 0.0099, 0.2177], ["V", "4e", 0.181, 0.0166, 0.1752], ["V", "4e", 0.1911, 0.022, 0.6776], ["V", "4e", 0.4074, 0.2449, 0.9802], ["O", "4e", 0.1068, 0.5607, 0.7708], ["O", "4e", 0.1191, 0.5618, 0.0436], ["O", "4e", 0.1218, 0.5588, 0.5352], ["O", "4e", 0.1325, 0.5541, 0.286], ["O", "4e", 0.1645, 0.2518, 0.6684], ["O", "4e", 0.2877, 0.1455, 0.449], ["O", "4e", 0.3141, 0.5589, 0.723], ["O", "4e", 0.3271, 0.5434, 0.2079], ["O", "4e", 0.3865, 0.0297, 1.0029], ["O", "4e", 0.4801, 0.2317, 0.3634], ["O", "4e", 0.4927, 0.2006, 0.6233]], "relaxed_in": "r²SCAN", "starting_structure": "a calculated one from the Materials Project"}, "ground_state": {"method": "r²SCAN", "program": "our DFT code", "energy_above_hull_meV_per_atom": 8, "magnetic_order": "none"}, "notes_on_the_results": {"notes": ["The highest energy at which Ba 5p holds most of the states is −9.54 eV, and the next band begins 5.25 eV above that."]}, "run_times": {"this_property": ["Our DFT code, r²SCAN single point with density of states, 2 runs (68 atoms, 36 k-points, 200-point k-mesh for the density of states): 5.6 to 11 min each on 16 vCPUs.", "Of these, the runs added for the analysis of the shells (methods run: r²SCAN) used 90 vCPU-minutes.", "Of these, the runs added for the analysis of the band edges (methods run: r²SCAN) used 3.0 vCPU-hours.", "A calculation may also rest on runs that weren't added for it."]}}